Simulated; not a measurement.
{"formula": "YbCdPb", "space_group": "P-62m", "property": "relaxed structure and formation energy", "method": {"name": "r²SCAN", "program": "dft", "known_error": "On alloys and other crystals with few anions or none in our tests, it missed measured formation enthalpies by 0.05 eV per atom and volumes by 1.5% on average."}, "notes": ["A learned potential took the relaxation's first steps, and DFT finished it. No distortion of lower symmetry was looked for, except any that an order of spins or orbitals brings, so the crystal may be unstable against one.", "The hull is built from a list of measured and predicted phases of these elements, in the same method. Most of those were relaxed by a learned potential and then loosely by DFT, which in a few left the potential's cell as it was.", "Without spin–orbit coupling, which lowers free atoms of Tl, Pb, Bi and Po, the cohesive energy is too high.", "The states at the Fermi level are averaged over about 0.1 eV.", "A label such as Pb1 counts that element's sites, in the structure's order.", "The formation energy is relative to fcc Yb, hcp Cd and fcc Pb.", "r²SCAN binds trivalent Yb too weakly, by about 0.6 eV for each Yb atom beyond its usual error, and divalent YbCl₂ by 0.4, in our tests against measurement. It also puts Yb's filled 4f levels too high, which narrows the gap of a compound of divalent Yb or closes it."], "caution": "Some of these results are doubtful; see the notes after them.", "structure": {"cell": {"a": 7.746, "c": 4.688}, "sites": [["Yb", "3f", 0.423, 0, 0], ["Cd", "3g", 0.7504, 0, 0.5], ["Pb", "1a", 0, 0, 0], ["Pb", "2d", "1/3", "2/3", 0.5]], "relaxed_in": "r²SCAN", "before_relaxation": {"source": "a calculated one from the Materials Project", "space_group": "P-62m", "cell": {"a": 7.803, "c": 4.793}, "sites": [["Yb", "3f", 0.4262, 0, 0], ["Cd", "3g", 0.7504, 0, 0.5], ["Pb", "1a", 0, 0, 0], ["Pb", "2d", "1/3", "2/3", 0.5]]}}, "values": {"formation_energy_eV_per_atom": -0.473, "energy_above_hull_meV_per_atom": 0, "cohesive_energy_eV_per_atom": 2.44, "band_gap_eV": 0.0, "states_at_fermi_level_per_eV_per_atom": 0.32, "unenhanced_sommerfeld_coefficient_mJ_per_K2_per_mol_of_atoms": 0.75, "density_g_per_cm3": 10.08, "volume_Å3_per_atom": 27.07, "magnetic_order": "none", "formation_energy_with_spin_orbit_eV_per_atom": -0.474, "band_gap_with_spin_orbit_eV": 0.0, "states_at_fermi_level_with_spin_orbit_per_eV_per_atom": 0.68, "dimensions_of_bonding": 3, "is_polar": false, "nearest_neighbours_Å": {"Cd–Pb": 2.96, "Yb–Pb": 3.28}, "neighbours": {"Yb": "5 Pb (1 at 3.28 and 4 at 3.29 Å), 6 Cd (2 at 3.45 and 4 at 3.69 Å) and 4 Yb at 4.01 Å", "Cd": "4 Pb (2 at 2.96 and 2 at 3.04 Å), 2 Cd at 3.35 Å and 6 Yb (2 at 3.45 and 4 at 3.69 Å)", "Pb1": "6 Cd at 3.04 Å and 3 Yb at 3.28 Å", "Pb2": "3 Cd at 2.96 Å and 6 Yb at 3.29 Å"}, "lowest_mixture_of_other_formulas": [{"formula": "YbPb", "space_group": "P4/mmm", "share_of_atoms": 0.5, "formation_energy_eV_per_atom": -0.641, "structure_is_from": "the Materials Project"}, {"formula": "YbCd6", "space_group": "I23", "share_of_atoms": 0.389, "formation_energy_eV_per_atom": -0.228, "structure_is_from": "the Materials Project"}, {"formula": "YbPb3", "space_group": "Pm-3m", "share_of_atoms": 0.111, "formation_energy_eV_per_atom": -0.412, "structure_is_from": "the Materials Project"}], "energy_above_that_mixture_meV_per_atom": -18}, "notes_on_the_results": {"notes": ["The values with spin–orbit coupling rest on a further run, with no atom moved. All the others leave it out. The coupling's change in the states at the Fermi level is only rough, above all near a band's edge, since its tetrahedra aren't corrected for the bands' curvature.", "Another structure of this formula, one built by analogy with a form of EuCdPb, in space group P6_3mc, is level with the crystal, and has nearly the same volume.", "The relaxed crystal is itself among the listed phases, one from the Materials Project, and the Materials Project or the COD lists a sample in its space group.", "No lower state came from starting with parallel spins.", "Spin–orbit coupling's change in the states at the Fermi level is so large that it may come from a sharp peak in the density of states, and is then unreliable."]}, "run_times": {"relaxation_and_ground_state": ["r²SCAN single point, 5 runs (9 atoms): from 23 s (200 k-points, light settings) to 1.8 min (200 k-points, spin-polarised, light settings) on 4 vCPUs (AMD EPYC), summing to 5.4 min.", "r²SCAN relaxation (9 atoms, 200 k-points, 6 steps): 2.8 min on 4 vCPUs (AMD EPYC).", "r²SCAN single point with band energies (9 atoms, 225 k-points, bands at 108 k-points): 29 s on 16 vCPUs (AMD EPYC).", "r²SCAN single point with density of states (9 atoms, 96 k-points, 768-point k-mesh for the density of states): 46 s on 4 vCPUs (AMD EPYC).", "r²SCAN+SOC single point with density of states (9 atoms, 96 k-points, 768-point k-mesh for the density of states): 2.1 min on 16 vCPUs (AMD EPYC).", "Together these used 77 vCPU-minutes."]}}